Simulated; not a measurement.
{"formula": "Pd2HfIn", "space_group": "P4/mmm", "property": "optical response and colour of a metal", "method": {"name": "r²SCAN", "program": "dft", "known_error": "In our tests on 21 metals, its reflectance near 633 nm missed the measured one by 4 percentage points in the median, but by 19 to 28 in copper, TiN and AuAl₂, and in an earlier test by 38 in VN."}, "notes": ["The spectrum is that of independent particles, without local fields or spin–orbit coupling. The free electrons' damping isn't calculated, but taken as 0.1 eV. The transitions between bands are smeared by 0.1 eV, and their lifetimes, which would smooth peaks and dips, are left out.", "A reflectance is a flat surface's at normal incidence, and the colour is that of its mirror reflection in daylight. They and ε are means over polarisations. The film is free-standing and has that mean ε, and the sunlight is AM1.5G. The sphere is far smaller than the wavelength, and a value for a range is a mean over photon energy. The dip is the lowest clear local minimum from 390 to 750 nm, and its place is only rough.", "The lowest plasmon is taken as the first energy at which ε₁ rises through zero with an ε₂ under 2, or under 5 if that zero is sharp. The strongest peak of energy loss can lie far higher. Over 8 eV ε₁ often grazes zero, so the plasmon can be many eV wide, and another zero could have counted. Its energy hasn't been tested against measurement."], "values": {"unscreened_plasma_energy_of_free_electrons_eV": 4.17, "least_unscreened_plasma_energy_over_polarisations_eV": 2.93, "polarisation_of_plasmon_and_onset": "across c", "lowest_plasmon_eV": 12.22, "interband_onset_eV": null, "reflectance_percent": {"450 nm": 38, "550 nm": 50, "633 nm": 57, "650 nm": 57}, "permittivity_at_633_nm": {"ε1": -4.3, "ε2": 18}, "dip_in_reflectance": {"wavelength_nm": 420, "reflectance_percent": 35}, "interband_ε2": {"0.5 eV": 44, "0.75 eV": 30, "1 eV": 32, "1.25 eV": 25, "1.5 eV": 22, "2 eV": 17, "3 eV": 9.7, "5 eV": 12}, "plasmonic_quality_−ε1/ε2_at_633_nm": 0.23, "colour_CIELAB": {"L*": 76, "a*": 3, "b*": 12, "C*": 13}, "sunlight_absorbed_by_an_opaque_piece_percent": 45, "daylight_through_a_10_nm_film_percent": 34, "width_of_hyperbolic_range_eV": 0.0, "absorption_of_a_small_sphere_in_water_um2_per_um3": {"400 to 700 nm": 19, "700 to 1350 nm": 5.8}, "mean_interband_ε2_from_800_to_2500_nm": 29}, "structure": {"cell": {"a": 3.369, "c": 6.382}, "sites": [["Pd", "2g", 0, 0, 0.2285], ["Hf", "1c", 0.5, 0.5, 0], ["In", "1d", 0.5, 0.5, 0.5]], "relaxed_in": "r²SCAN", "starting_structure": "a calculated one from the Alexandria database"}, "ground_state": {"method": "r²SCAN", "program": "dft", "energy_above_hull_meV_per_atom": 60, "magnetic_order": "none"}, "notes_on_the_results": {"notes": ["The free electrons' plasma energy is 4.17 eV (4.7 across c and 2.9 along c). The plasmon is given for light polarised across c, where the crystal conducts best. That polarisation's ε₁ first rises through zero at 1.30 eV, but with an ε₂ of 19 that is too damped to count as a plasmon. The lowest zero that is sharp, or has little loss, is the plasmon at 12.22 eV.", "Up to 8 eV, the mean ε₂ of the transitions between bands has a local peak of 14 at 3.8 eV. For light polarised across c, the ε₂ of the transitions between bands is already over 1 at 0.3 eV, the lowest energy that is looked at, so no onset is given. A clear window, in which it stays under 1 just above the plasmon, is looked for only where the plasmon lies under 5 eV.", "At 633 nm, depending on the polarisation, it reflects 60% across c and 51% along c, a contrast of 9 points.", "Between 0.5 and 5 eV, a small sphere of it in water absorbs with its most prominent peak at 2.74 eV, where its cross-section for each volume is 25 μm² per μm³ and ε is −1.2 + 7.9i for the polarisation that absorbs most. By 5 eV that cross-section has risen further, to 41. The sphere's plasmon needs ε₁ near −3.5 and a small ε₂.", "From 3.87 eV to 4.69 eV, ε₁ is negative for one polarisation and positive for another, and that is the widest of several such stretches. But to count as hyperbolic it has to be larger in size than ε₂ in both, and no such range is 0.05 eV wide. Within that stretch it comes nearest at 4.16 eV, where ε is 5.2 + 11i across c and −4.3 + 12i along c.", "The remaining notes are on the crystal's structure and ground state.", "The crystal lies 60 meV per atom above another structure of this formula, one from the Materials Project in space group Fm-3m."]}, "run_times": {"this_property": ["r²SCAN single point with independent-particle optics (4 atoms, 810 k-points, 405-point k-mesh for the optics, 77 bands, k·p interpolation between the k-points): 47 s on 4 vCPUs (Intel Xeon)."]}}